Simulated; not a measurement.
{"formula": "YbZnSn", "space_group": "P6_3mc", "property": "Bader charges", "method": {"name": "r²SCAN, with Bader's analysis of the density", "program": "our DFT code", "known_error": "In our tests on over 100 crystals, our DFT code's and VASP's mean charges of an element differed by 0.01 e in the median, and by about 0.3 e at most, in perchlorates, where our DFT code's match a calculation with all the electrons."}, "notes": ["A Bader charge is not an oxidation state: in a salt it's usually smaller, and in an alloy it also counts how the atoms share the space.", "Our own script averages the atoms' charges, and gives any maximum of the density on a bond between two like atoms of a non-metal or metalloid to those atoms.", "Electrons between the atoms, as in an electride, count as an atom's unless the density has a maximum there.", "The values leave out spin–orbit coupling.", "The remaining notes are on the crystal's structure and ground state.", "r²SCAN binds trivalent Yb too weakly, by about 0.6 eV for each Yb atom beyond its usual error, and divalent YbCl₂ by 0.4, in our tests against measurement. It also puts Yb's filled 4f levels too high, which narrows the gap of a compound of divalent Yb or closes it."], "caution": "The crystal's structure or ground state is in some doubt; see the notes after the results.", "structure": {"cell": {"a": 4.626, "c": 7.368}, "sites": [["Yb", "2a", 0, 0, 0], ["Zn", "2b", "1/3", "2/3", 0.1885], ["Sn", "2b", "1/3", "2/3", 0.7751]], "relaxed_in": "r²SCAN", "starting_structure": "a measured one from the Crystallography Open Database"}, "values": {"mean_charges_e": {"Yb": 1.3, "Zn": -0.31, "Sn": -0.99}, "mean_basin_volumes_Å3": {"Yb": 17.4, "Zn": 19.5, "Sn": 31.4}}, "ground_state": {"method": "r²SCAN", "program": "our DFT code", "energy_above_hull_meV_per_atom": 0, "magnetic_order": "none"}, "notes_on_the_results": {"notes": ["The remaining notes are on the crystal's structure and ground state.", "Learned potentials relaxed some other structures of this formula and put them higher, and DFT didn't calculate them, so one may still be lower.", "Spin–orbit coupling takes the ground state's density of states at the Fermi level from 0.30 to 2.35 per eV per atom. So large a change may come from a sharp peak, and is then unreliable."]}, "run_times": {"this_property": ["Our DFT code, r²SCAN single point with Bader charges (6 atoms, 847 k-points): 29 s on 4 vCPUs (AMD EPYC)."]}}